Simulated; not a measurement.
{"formula": "GaN", "space_group": "P6_3mc", "property": "the elastic constants, and the bulk, shear and Young's moduli", "method": {"name": "small strains, starting from the crystal as relaxed in rev-vdW-DF2", "program": "VASP 6.6.1", "run_in": "rev-vdW-DF2", "as_run": ["VASP strained the relaxed crystal, in rev-vdW-DF2."], "in_general": "The cell is strained slightly along each independent direction, its atoms are relaxed, and the elastic constants are read from the stresses, in the ground state's own method and magnetic order. The moduli are Hill's means for a dense polycrystal at 0 K. They say how a perfect crystal gives at first, and nothing of when it yields or breaks. Our DFT code, VASP or ABINIT gives the forces and stresses, and our own scripts fit the constants to them. Outside our DFT code they also relax the atoms, and they correct VASP's stress for its cutoff."}, "notes": ["VASP strained the relaxed crystal, in rev-vdW-DF2."], "values": {"bulk_modulus_in_GPa": 177, "shear_modulus_in_GPa": 105, "Young's_modulus_in_GPa": 263}, "structure": {"cell": {"a": 3.205, "c": 5.227}, "sites": [["Ga", "2b", "1/3", "2/3", 0], ["N", "2b", "1/3", "2/3", 0.3764]], "relaxed_in": "rev-vdW-DF2", "starting_structure": "a calculated one from the Materials Project"}, "notes_on_the_results": {"notes": ["Elastic constants in GPa (atoms relaxed under strains of about 1%, x along a and y in the plane of a and b): C₁₁ = 331, C₁₂ = 118, C₁₃ = 83.0, C₃₃ = 365, C₄₄ = 89.6.", "A polycrystal, by Hill's mean: bulk modulus 177 GPa, shear modulus 105 GPa, Young's modulus 263 GPa, Poisson's ratio 0.25."]}, "run_times": {"this_calculation": ["The learned potential PET-OMat, finite-difference Hessian to precondition DFT's relaxation, 4 runs (4 atoms): 8 to 9 s each on 4 vCPUs (AMD EPYC), summing to 35 s.", "VASP, rev-vdW-DF2 relaxation in a fixed cell for the elastic constants, 4 runs (4 atoms, 486 k-points): from 39 s (2 steps) to 64 s (3 steps) on 16 vCPUs (Intel Xeon), summing to 3.4 min.", "Together these used 57 vCPU-minutes."]}}